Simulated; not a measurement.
{"material": "monolayer MoTe₂ on AuAl₂(111)", "family": "contacts to monolayer semiconductors", "design": {"channel": "MoTe2", "contact": "AuAl2", "face": null}, "system": "monolayer MoTe₂ on AuAl₂(111)", "channel": "MoTe₂", "contact": "AuAl₂", "contact_structure": "fluorite", "contact_face": "(111)", "method": "One unstrained sheet on a slab of the contact, relaxed in r²SCAN+rVV10 by our DFT code, with 0.1 eV of Gaussian smearing, from a structure that the learned potential PET-MAD had chosen and relaxed. The Fermi level and the electrostatic potential are from r²SCAN+rVV10 single points in our DFT code. The work of separation is from r²SCAN+rVV10 single points on the whole and its two parts, in our DFT code. The free sheet's HSE06 band edges, from our DFT code, with corrections for spin–orbit coupling and the k-mesh from r²SCAN+rVV10 in VASP 6.6.1 (our patched build), are placed by the electrostatic potential at the sheet's innermost atoms. The values are the cells' weighted mean. The sheet can shift the work function even of this contact's underside, so that is taken from a single point on each bare slab, with the contact's atoms left in place, in r²SCAN+rVV10 in our DFT code. The change in the vacuum level is counted from that bare underside too, so it includes any change that the sheet makes by moving the contact's top atoms.", "check_against_measurements": {"summary": "Against published spectra of 18 monolayers on clean conductors (such as those of Bruix et al.), hole barriers were 0.20 eV off (root mean square, and 0.64 at worst), and the change from one channel to another 0.13 eV off, while three monolayer transistors' electron barriers (Xing et al. and Liu et al.) were 0.16 to 0.63 eV under the calculated ones. The change from one contact to another is much less sure: in those spectra it was 0.23 eV off, no better than predicting no change (0.20), and in devices, mostly of thicker flakes that were calculated as one sheet, it was 0.34 eV off against 0.42, a gain that rests on one laboratory's series, with only 5 of 14 large calculated changes measured at half their size or more. One more measured contact gave no result, as its relaxation didn't settle. A later comparison, with one spectrum each of MoSSe, WSSe, PtTe₂, phosphorene, arsenene and PbI₂ (such as that of Sakano et al.), was worse: their hole barriers were 0.38 eV off (0.73 for phosphorene), and a change of channel 0.41 eV, against 0.73 for predicting none. Beyond those, only the dichalcogenides of Mo and W, PtSe₂, InSe and GaSe were compared. The other properties, the metallic compounds and most of the other contacts weren't.", "properties": {"electron barrier": {"bar": "missed, with an error of 0.23 eV in a change of contact in spectra, against 0.20 for predicting no change, though it met the bar in devices and, over all the spectra, for a change of channel", "least_change_taken_as_resolved": "0.45 eV"}, "hole barrier": {"bar": "missed, with an error of 0.23 eV in a change of contact in spectra, against 0.20 for predicting no change, though it met the bar in devices and, over all the spectra, for a change of channel", "least_change_taken_as_resolved": "0.45 eV"}}, "failed": {"a barrier's change between two contacts, against spectra": "an error in a change of 0.23 eV, against a bar of 0.40 and 0.20 for predicting no change, though it beat that against devices"}}, "limits": "This is an ideal, clean and static contact to an undoped sheet, unlike a metal that is evaporated straight onto one. The free sheet's edges are moved rigidly, which leaves out the contact's screening of the gap and the mixing of their states. Barriers read from transistors can be far lower. Only pure Fe, Co and Ni have spin, and no charge density wave is looked for, though a contact's free top layer can relax into one. A thin slab's work function and the change in its vacuum level swing with its thickness, and the sheet can settle differently on each slab. Here the two slabs' changes are 0.04 eV apart (1.0% of the work function).", "caution": "Some of these results are doubtful; see the notes after them.", "definitions": "The electron barrier is the sheet's conduction edge less the Fermi level, and the hole barrier the Fermi level less its valence edge. The spacing is between the two facing planes of atoms. The work of separation parts the two without letting either relax.", "free_sheet": {"structure": "2H", "lattice_A": [3.539, 3.539], "ionisation_energy_eV": 5.079, "electron_affinity_eV": 3.703}, "values": {"electron_barrier_eV": 0.549, "hole_barrier_eV": 0.826, "work_function_of_slab_underside_eV": 4.346, "vacuum_level_change_on_adding_sheet_eV": -0.107, "rigid_work_of_separation_J_per_m2": 0.628, "spacing_between_outer_planes_A": 2.77}, "cells": [{"contact_thickness": "9 planes", "contact_strains": [0.0031, 0.0031], "area_A2": 140.99, "weight": 0.5, "values": {"electron_barrier_eV": 0.51, "hole_barrier_eV": 0.866, "work_function_of_slab_underside_eV": 4.281, "vacuum_level_change_on_adding_sheet_eV": -0.085, "rigid_work_of_separation_J_per_m2": 0.671, "spacing_between_outer_planes_A": 2.741}, "largest_force_eV_per_A": 0.014, "structure_from_learned_potential": {"cell_A": [[-3.539, 12.259, 0.0], [-8.847, -9.194, 0.0], [0.0, 0.0, 28.707]], "symbols": ["Mo", "Te", "Te", "Mo", "Te", "Te", "Mo", "Te", "Te", "Mo", "Te", "Te", "Mo", "Te", "Te", "Mo", "Te", "Te", "Mo", "Te", "Te", "Mo", "Te", "Te", "Mo", "Te", "Te", "Mo", "Te", "Te", "Mo", "Te", "Te", "Mo", "Te", "Te", "Mo", "Te", "Te", "Al", "Al", "Al", "Al", "Al", "Al", "Al", "Al", "Al", "Au", "Au", "Au", "Au", "Au", "Au", "Au", "Au", "Au", "Al", "Al", "Al", "Al", "Al", "Al", "Al", "Al", "Al", "Al", "Al", "Al", "Al", "Al", "Al", "Al", "Al", "Al", "Au", "Au", "Au", "Au", "Au", "Au", "Au", "Au", "Au", "Al", "Al", "Al", "Al", "Al", "Al", "Al", "Al", "Al", "Al", "Al", "Al", "Al", "Al", "Al", "Al", "Al", "Al", "Au", "Au", "Au", "Au", "Au", "Au", "Au", "Au", "Au", "Al", "Al", "Al", "Al", "Al", "Al", "Al", "Al", "Al"], "positions_A": [[-19.495, -3.061, 19.89], [-19.474, -1.019, 21.658], [-19.476, -1.026, 18.038], [-21.241, -0.012, 19.848], [-21.218, 2.021, 21.659], [-21.225, 2.029, 18.041], [-22.981, 3.064, 19.892], [-22.98, 5.096, 21.706], [-23.032, 5.111, 18.11], [-17.701, -0.018, 19.848], [-17.714, 2.011, 21.659], [-17.703, 2.016, 18.043], [-19.467, 3.053, 19.85], [-19.47, 5.104, 21.637], [-19.536, 5.089, 18.043], [-21.258, 6.147, 19.872], [-21.226, 8.19, 21.653], [-21.294, 8.204, 18.054], [-15.932, 3.02, 19.893], [-15.966, 5.086, 21.655], [-15.942, 5.021, 18.058], [-17.716, 6.088, 19.816], [-17.7, 8.157, 21.585], [-17.7, 8.159, 18.057], [-19.487, 9.207, 19.815], [-19.457, 11.216, 21.636], [-19.437, 11.284, 18.04], [-12.392, 3.051, 19.947], [-12.408, 5.113, 21.706], [-12.396, 5.062, 18.109], [-14.18, 6.083, 19.872], [-14.17, 8.148, 21.635], [-14.125, 8.1, 18.042], [-15.9, 9.183, 19.815], [-15.907, 11.193, 21.654], [-15.861, 11.248, 18.055], [-17.663, 12.246, 19.873], [-17.708, 14.26, 21.707], [-17.67, 14.299, 18.111], [-2.392, 8.161, 15.264], [-5.309, 5.103, 15.21], [-1.193, 4.132, 15.254], [-8.208, 2.024, 15.253], [-4.119, 1.047, 15.26], [-0.0, -0.004, 15.129], [-7.082, -2.047, 15.323], [-6.528, 9.153, 15.255], [-9.417, 6.102, 15.265], [-3.525, 3.431, 14.547], [-6.458, 0.318, 14.561], [-2.378, -0.694, 14.582], [-9.442, -2.696, 14.559], [-5.34, -3.77, 14.561], [-4.755, 7.482, 14.547], [-8.255, -6.796, 14.582], [-7.648, 4.393, 14.548], [-10.601, 1.344, 14.583], [-2.95, 5.811, 13.707], [-5.878, 2.705, 13.708], [-1.782, 1.713, 13.713], [-8.822, -0.341, 13.713], [-4.73, -1.392, 13.714], [-4.137, 9.854, 13.715], [-7.687, -4.41, 13.713], [-7.104, 6.795, 13.708], [-10.009, 3.744, 13.714], [-10.616, 1.362, 11.954], [-4.718, 7.491, 11.954], [-9.437, -2.724, 11.954], [-7.667, 4.427, 11.954], [-3.539, 3.405, 11.954], [-8.257, -6.81, 11.954], [-6.488, 0.34, 11.954], [-2.359, -0.681, 11.954], [-5.308, -3.746, 11.954], [-2.949, 5.789, 11.107], [-5.898, 2.724, 11.107], [-1.769, 1.703, 11.107], [-8.847, -0.34, 11.107], [-4.718, -1.362, 11.107], [-4.129, 9.875, 11.107], [-7.667, -4.427, 11.107], [-7.078, 6.81, 11.107], [-10.027, 3.746, 11.107], [-2.359, 8.172, 10.212], [-5.308, 5.108, 10.212], [-1.18, 4.086, 10.212], [-8.257, 2.043, 10.212], [-4.129, 1.022, 10.212], [0.0, 0.0, 10.212], [-7.078, -2.043, 10.212], [-6.488, 9.194, 10.212], [-9.437, 6.129, 10.212], [-10.027, 3.746, 8.51], [-4.129, 9.875, 8.51], [-8.847, -0.34, 8.51], [-7.078, 6.81, 8.51], [-2.949, 5.789, 8.51], [-7.667, -4.427, 8.51], [-5.898, 2.724, 8.51], [-1.769, 1.703, 8.51], [-4.718, -1.362, 8.51], [-2.359, 8.172, 7.586], [-5.308, 5.108, 7.586], [-1.18, 4.086, 7.586], [-8.257, 2.043, 7.586], [-4.129, 1.022, 7.586], [0.0, 0.0, 7.586], [-7.078, -2.043, 7.586], [-6.488, 9.194, 7.586], [-9.437, 6.129, 7.586], [-10.616, 1.362, 7.0], [-4.718, 7.491, 7.0], [-9.437, -2.724, 7.0], [-7.667, 4.427, 7.0], [-3.539, 3.405, 7.0], [-8.257, -6.81, 7.0], [-6.488, 0.34, 7.0], [-2.359, -0.681, 7.0], [-5.308, -3.746, 7.0]]}, "structure_after_dft": {"cell_A": [[-3.539, 12.259, 0.0], [-8.847, -9.194, 0.0], [0.0, 0.0, 28.707]], "symbols": ["Mo", "Te", "Te", "Mo", "Te", "Te", "Mo", "Te", "Te", "Mo", "Te", "Te", "Mo", "Te", "Te", "Mo", "Te", "Te", "Mo", "Te", "Te", "Mo", "Te", "Te", "Mo", "Te", "Te", "Mo", "Te", "Te", "Mo", "Te", "Te", "Mo", "Te", "Te", "Mo", "Te", "Te", "Al", "Al", "Al", "Al", "Al", "Al", "Al", "Al", "Al", "Au", "Au", "Au", "Au", "Au", "Au", "Au", "Au", "Au", "Al", "Al", "Al", "Al", "Al", "Al", "Al", "Al", "Al", "Al", "Al", "Al", "Al", "Al", "Al", "Al", "Al", "Al", "Au", "Au", "Au", "Au", "Au", "Au", "Au", "Au", "Au", "Al", "Al", "Al", "Al", "Al", "Al", "Al", "Al", "Al", "Al", "Al", "Al", "Al", "Al", "Al", "Al", "Al", "Al", "Au", "Au", "Au", "Au", "Au", "Au", "Au", "Au", "Au", "Al", "Al", "Al", "Al", "Al", "Al", "Al", "Al", "Al"], "positions_A": [[-19.501, -3.068, 19.834], [-19.478, -1.016, 21.604], [-19.481, -1.016, 17.977], [-21.24, -0.008, 19.792], [-21.216, 2.028, 21.605], [-21.214, 2.032, 17.978], [-22.982, 3.074, 19.835], [-22.983, 5.101, 21.65], [-23.036, 5.11, 18.048], [-17.702, -0.018, 19.792], [-17.711, 2.012, 21.604], [-17.71, 2.007, 17.977], [-19.462, 3.051, 19.792], [-19.469, 5.109, 21.572], [-19.548, 5.077, 17.981], [-21.264, 6.14, 19.811], [-21.224, 8.194, 21.584], [-21.302, 8.21, 17.991], [-15.924, 3.017, 19.834], [-15.967, 5.089, 21.582], [-15.942, 5.013, 17.992], [-17.718, 6.086, 19.739], [-17.699, 8.159, 21.507], [-17.699, 8.16, 17.988], [-19.485, 9.212, 19.74], [-19.456, 11.217, 21.573], [-19.444, 11.302, 17.98], [-12.391, 3.05, 19.888], [-12.409, 5.112, 21.649], [-12.39, 5.059, 18.046], [-14.168, 6.082, 19.809], [-14.172, 8.151, 21.572], [-14.104, 8.1, 17.98], [-15.893, 9.18, 19.739], [-15.906, 11.194, 21.584], [-15.853, 11.255, 17.992], [-17.666, 12.255, 19.811], [-17.706, 14.264, 21.649], [-17.671, 14.304, 18.048], [-2.382, 8.171, 15.268], [-5.309, 5.107, 15.221], [-1.19, 4.14, 15.253], [-8.205, 2.023, 15.252], [-4.118, 1.041, 15.267], [-0.0, 0.001, 15.153], [-7.077, -2.043, 15.381], [-6.531, 9.158, 15.253], [-9.426, 6.112, 15.269], [-3.524, 3.432, 14.522], [-6.461, 0.323, 14.52], [-2.379, -0.69, 14.555], [-9.436, -2.693, 14.52], [-5.337, -3.76, 14.52], [-4.751, 7.491, 14.523], [-8.254, -6.788, 14.554], [-7.653, 4.399, 14.523], [-10.599, 1.348, 14.556], [-2.95, 5.819, 13.773], [-5.872, 2.709, 13.772], [-1.78, 1.711, 13.768], [-8.813, -0.338, 13.774], [-4.733, -1.394, 13.774], [-4.131, 9.861, 13.768], [-7.688, -4.398, 13.774], [-7.105, 6.794, 13.773], [-10.015, 3.75, 13.768], [-10.616, 1.362, 11.93], [-4.718, 7.491, 11.93], [-9.437, -2.724, 11.93], [-7.667, 4.427, 11.93], [-3.539, 3.405, 11.93], [-8.257, -6.81, 11.93], [-6.488, 0.34, 11.93], [-2.359, -0.681, 11.93], [-5.308, -3.746, 11.93], [-2.949, 5.789, 11.157], [-5.898, 2.724, 11.157], [-1.769, 1.703, 11.157], [-8.847, -0.34, 11.157], [-4.718, -1.362, 11.157], [-4.129, 9.875, 11.157], [-7.667, -4.427, 11.157], [-7.078, 6.81, 11.157], [-10.027, 3.746, 11.157], [-2.359, 8.172, 10.297], [-5.308, 5.108, 10.297], [-1.18, 4.086, 10.297], [-8.257, 2.043, 10.297], [-4.129, 1.022, 10.297], [0.0, 0.0, 10.297], [-7.078, -2.043, 10.297], [-6.488, 9.194, 10.297], [-9.437, 6.129, 10.297], [-10.027, 3.746, 8.514], [-4.129, 9.875, 8.514], [-8.847, -0.34, 8.514], [-7.078, 6.81, 8.514], [-2.949, 5.789, 8.514], [-7.667, -4.427, 8.514], [-5.898, 2.724, 8.514], [-1.769, 1.703, 8.514], [-4.718, -1.362, 8.514], [-2.359, 8.172, 7.705], [-5.308, 5.108, 7.705], [-1.18, 4.086, 7.705], [-8.257, 2.043, 7.705], [-4.129, 1.022, 7.705], [0.0, 0.0, 7.705], [-7.078, -2.043, 7.705], [-6.488, 9.194, 7.705], [-9.437, 6.129, 7.705], [-10.616, 1.362, 7.018], [-4.718, 7.491, 7.018], [-9.437, -2.724, 7.018], [-7.667, 4.427, 7.018], [-3.539, 3.405, 7.018], [-8.257, -6.81, 7.018], [-6.488, 0.34, 7.018], [-2.359, -0.681, 7.018], [-5.308, -3.746, 7.018]]}}, {"contact_thickness": "12 planes", "contact_strains": [0.0031, 0.0031], "area_A2": 140.99, "weight": 0.5, "values": {"electron_barrier_eV": 0.589, "hole_barrier_eV": 0.787, "work_function_of_slab_underside_eV": 4.412, "vacuum_level_change_on_adding_sheet_eV": -0.129, "rigid_work_of_separation_J_per_m2": 0.584, "spacing_between_outer_planes_A": 2.8}, "largest_force_eV_per_A": 0.015, "structure_from_learned_potential": {"cell_A": [[-3.539, 12.259, 0.0], [-8.847, -9.194, 0.0], [0.0, 0.0, 32.177]], "symbols": ["Mo", "Te", "Te", "Mo", "Te", "Te", "Mo", "Te", "Te", "Mo", "Te", "Te", "Mo", "Te", "Te", "Mo", "Te", "Te", "Mo", "Te", "Te", "Mo", "Te", "Te", "Mo", "Te", "Te", "Mo", "Te", "Te", "Mo", "Te", "Te", "Mo", "Te", "Te", "Mo", "Te", "Te", "Al", "Al", "Al", "Al", "Al", "Al", "Al", "Al", "Al", "Au", "Au", "Au", "Au", "Au", "Au", "Au", "Au", "Au", "Al", "Al", "Al", "Al", "Al", "Al", "Al", "Al", "Al", "Al", "Al", "Al", "Al", "Al", "Al", "Al", "Al", "Al", "Au", "Au", "Au", "Au", "Au", "Au", "Au", "Au", "Au", "Al", "Al", "Al", "Al", "Al", "Al", "Al", "Al", "Al", "Al", "Al", "Al", "Al", "Al", "Al", "Al", "Al", "Al", "Au", "Au", "Au", "Au", "Au", "Au", "Au", "Au", "Au", "Al", "Al", "Al", "Al", "Al", "Al", "Al", "Al", "Al", "Al", "Al", "Al", "Al", "Al", "Al", "Al", "Al", "Al", "Au", "Au", "Au", "Au", "Au", "Au", "Au", "Au", "Au", "Al", "Al", "Al", "Al", "Al", "Al", "Al", "Al", "Al"], "positions_A": [[-19.496, -3.06, 23.361], [-19.474, -1.018, 25.129], [-19.476, -1.025, 21.51], [-21.241, -0.011, 23.319], [-21.219, 2.022, 25.13], [-21.225, 2.029, 21.512], [-22.981, 3.065, 23.363], [-22.982, 5.097, 25.177], [-23.032, 5.111, 21.581], [-17.702, -0.017, 23.32], [-17.714, 2.012, 25.13], [-17.704, 2.017, 21.514], [-19.467, 3.053, 23.321], [-19.472, 5.105, 25.108], [-19.537, 5.09, 21.515], [-21.259, 6.148, 23.343], [-21.227, 8.191, 25.124], [-21.294, 8.205, 21.525], [-15.932, 3.021, 23.364], [-15.966, 5.086, 25.126], [-15.943, 5.022, 21.529], [-17.716, 6.088, 23.288], [-17.7, 8.157, 25.057], [-17.7, 8.159, 21.529], [-19.488, 9.208, 23.287], [-19.458, 11.217, 25.107], [-19.437, 11.284, 21.512], [-12.392, 3.052, 23.417], [-12.408, 5.113, 25.176], [-12.396, 5.064, 21.58], [-14.18, 6.083, 23.343], [-14.17, 8.149, 25.107], [-14.125, 8.101, 21.514], [-15.9, 9.184, 23.288], [-15.907, 11.194, 25.125], [-15.862, 11.248, 21.526], [-17.663, 12.247, 23.343], [-17.708, 14.261, 25.177], [-17.67, 14.299, 21.581], [-2.392, 8.16, 18.738], [-5.309, 5.102, 18.684], [-1.192, 4.131, 18.729], [-8.208, 2.023, 18.727], [-4.119, 1.046, 18.734], [-0.0, -0.006, 18.602], [-7.082, -2.048, 18.8], [-6.528, 9.153, 18.729], [-9.417, 6.101, 18.74], [-3.525, 3.43, 18.023], [-6.458, 0.317, 18.038], [-2.379, -0.695, 18.059], [-9.441, -2.697, 18.035], [-5.34, -3.771, 18.038], [-4.756, 7.481, 18.023], [-8.254, -6.797, 18.058], [-7.648, 4.392, 18.025], [-10.601, 1.342, 18.06], [-2.95, 5.81, 17.185], [-5.878, 2.704, 17.186], [-1.781, 1.712, 17.191], [-8.822, -0.342, 17.19], [-4.731, -1.394, 17.191], [-4.138, 9.853, 17.193], [-7.687, -4.411, 17.19], [-7.105, 6.794, 17.186], [-10.009, 3.743, 17.192], [-10.616, 1.362, 15.422], [-4.718, 7.491, 15.422], [-9.437, -2.724, 15.422], [-7.667, 4.427, 15.422], [-3.539, 3.405, 15.422], [-8.257, -6.81, 15.422], [-6.488, 0.34, 15.422], [-2.359, -0.681, 15.422], [-5.308, -3.746, 15.422], [-2.949, 5.789, 14.584], [-5.898, 2.724, 14.584], [-1.769, 1.703, 14.584], [-8.847, -0.34, 14.584], [-4.718, -1.362, 14.584], [-4.129, 9.875, 14.584], [-7.667, -4.427, 14.584], [-7.078, 6.81, 14.584], [-10.027, 3.746, 14.584], [-2.359, 8.172, 13.694], [-5.308, 5.108, 13.694], [-1.18, 4.086, 13.694], [-8.257, 2.043, 13.694], [-4.129, 1.022, 13.694], [0.0, 0.0, 13.694], [-7.078, -2.043, 13.694], [-6.488, 9.194, 13.694], [-9.437, 6.129, 13.694], [-10.027, 3.746, 11.979], [-4.129, 9.875, 11.979], [-8.847, -0.34, 11.979], [-7.078, 6.81, 11.979], [-2.949, 5.789, 11.979], [-7.667, -4.427, 11.979], [-5.898, 2.724, 11.979], [-1.769, 1.703, 11.979], [-4.718, -1.362, 11.979], [-2.359, 8.172, 11.098], [-5.308, 5.108, 11.098], [-1.18, 4.086, 11.098], [-8.257, 2.043, 11.098], [-4.129, 1.022, 11.098], [0.0, 0.0, 11.098], [-7.078, -2.043, 11.098], [-6.488, 9.194, 11.098], [-9.437, 6.129, 11.098], [-10.616, 1.362, 10.22], [-4.718, 7.491, 10.22], [-9.437, -2.724, 10.22], [-7.667, 4.427, 10.22], [-3.539, 3.405, 10.22], [-8.257, -6.81, 10.22], [-6.488, 0.34, 10.22], [-2.359, -0.681, 10.22], [-5.308, -3.746, 10.22], [-5.898, -6.129, 8.507], [-8.847, -9.194, 8.507], [-8.257, 2.043, 8.507], [-2.949, -3.065, 8.507], [-2.359, 8.172, 8.507], [-7.078, -2.043, 8.507], [-5.308, 5.108, 8.507], [-1.18, 4.086, 8.507], [-4.129, 1.022, 8.507], [-10.616, 1.362, 7.585], [-4.718, 7.491, 7.585], [-9.437, -2.724, 7.585], [-7.667, 4.427, 7.585], [-3.539, 3.405, 7.585], [-8.257, -6.81, 7.585], [-6.488, 0.34, 7.585], [-2.359, -0.681, 7.585], [-5.308, -3.746, 7.585], [-10.027, 3.746, 7.0], [-4.129, 9.875, 7.0], [-8.847, -0.34, 7.0], [-7.078, 6.81, 7.0], [-2.949, 5.789, 7.0], [-7.667, -4.427, 7.0], [-5.898, 2.724, 7.0], [-1.769, 1.703, 7.0], [-4.718, -1.362, 7.0]]}, "structure_after_dft": {"cell_A": [[-3.539, 12.259, 0.0], [-8.847, -9.194, 0.0], [0.0, 0.0, 32.177]], "symbols": ["Mo", "Te", "Te", "Mo", "Te", "Te", "Mo", "Te", "Te", "Mo", "Te", "Te", "Mo", "Te", "Te", "Mo", "Te", "Te", "Mo", "Te", "Te", "Mo", "Te", "Te", "Mo", "Te", "Te", "Mo", "Te", "Te", "Mo", "Te", "Te", "Mo", "Te", "Te", "Mo", "Te", "Te", "Al", "Al", "Al", "Al", "Al", "Al", "Al", "Al", "Al", "Au", "Au", "Au", "Au", "Au", "Au", "Au", "Au", "Au", "Al", "Al", "Al", "Al", "Al", "Al", "Al", "Al", "Al", "Al", "Al", "Al", "Al", "Al", "Al", "Al", "Al", "Al", "Au", "Au", "Au", "Au", "Au", "Au", "Au", "Au", "Au", "Al", "Al", "Al", "Al", "Al", "Al", "Al", "Al", "Al", "Al", "Al", "Al", "Al", "Al", "Al", "Al", "Al", "Al", "Au", "Au", "Au", "Au", "Au", "Au", "Au", "Au", "Au", "Al", "Al", "Al", "Al", "Al", "Al", "Al", "Al", "Al", "Al", "Al", "Al", "Al", "Al", "Al", "Al", "Al", "Al", "Au", "Au", "Au", "Au", "Au", "Au", "Au", "Au", "Au", "Al", "Al", "Al", "Al", "Al", "Al", "Al", "Al", "Al"], "positions_A": [[-19.503, -3.065, 23.356], [-19.48, -1.015, 25.128], [-19.486, -1.022, 21.504], [-21.241, -0.005, 23.317], [-21.216, 2.03, 25.128], [-21.218, 2.039, 21.505], [-22.98, 3.074, 23.358], [-22.981, 5.101, 25.174], [-23.036, 5.114, 21.577], [-17.706, -0.019, 23.317], [-17.711, 2.011, 25.128], [-17.703, 2.008, 21.504], [-19.461, 3.05, 23.317], [-19.465, 5.108, 25.096], [-19.541, 5.078, 21.503], [-21.26, 6.138, 23.336], [-21.226, 8.194, 25.107], [-21.304, 8.204, 21.514], [-15.926, 3.016, 23.356], [-15.967, 5.09, 25.105], [-15.937, 5.016, 21.514], [-17.716, 6.09, 23.263], [-17.7, 8.16, 25.032], [-17.7, 8.161, 21.502], [-19.486, 9.209, 23.264], [-19.461, 11.214, 25.097], [-19.449, 11.295, 21.502], [-12.392, 3.051, 23.416], [-12.411, 5.116, 25.173], [-12.395, 5.06, 21.575], [-14.17, 6.087, 23.335], [-14.174, 8.157, 25.095], [-14.109, 8.108, 21.502], [-15.898, 9.182, 23.264], [-15.908, 11.195, 25.107], [-15.86, 11.26, 21.514], [-17.671, 12.253, 23.337], [-17.709, 14.263, 25.174], [-17.669, 14.302, 21.576], [-2.383, 8.171, 18.74], [-5.31, 5.106, 18.714], [-1.194, 4.14, 18.727], [-8.204, 2.026, 18.726], [-4.118, 1.04, 18.74], [-0.001, 0.0, 18.588], [-7.078, -2.043, 18.802], [-6.53, 9.154, 18.726], [-9.427, 6.11, 18.741], [-3.528, 3.43, 17.979], [-6.462, 0.326, 17.979], [-2.381, -0.691, 18.006], [-9.439, -2.695, 17.979], [-5.334, -3.762, 17.978], [-4.748, 7.487, 17.979], [-8.255, -6.787, 18.005], [-7.652, 4.403, 17.979], [-10.598, 1.347, 18.006], [-2.952, 5.814, 17.211], [-5.875, 2.712, 17.211], [-1.785, 1.716, 17.206], [-8.817, -0.338, 17.208], [-4.731, -1.391, 17.208], [-4.134, 9.854, 17.206], [-7.686, -4.402, 17.208], [-7.101, 6.795, 17.211], [-10.008, 3.751, 17.206], [-10.616, 1.362, 15.403], [-4.718, 7.491, 15.403], [-9.437, -2.724, 15.403], [-7.667, 4.427, 15.403], [-3.539, 3.405, 15.403], [-8.257, -6.81, 15.403], [-6.488, 0.34, 15.403], [-2.359, -0.681, 15.403], [-5.308, -3.746, 15.403], [-2.949, 5.789, 14.576], [-5.898, 2.724, 14.576], [-1.769, 1.703, 14.576], [-8.847, -0.34, 14.576], [-4.718, -1.362, 14.576], [-4.129, 9.875, 14.576], [-7.667, -4.427, 14.576], [-7.078, 6.81, 14.576], [-10.027, 3.746, 14.576], [-2.359, 8.172, 13.725], [-5.308, 5.108, 13.725], [-1.18, 4.086, 13.725], [-8.257, 2.043, 13.725], [-4.129, 1.022, 13.725], [0.0, 0.0, 13.725], [-7.078, -2.043, 13.725], [-6.488, 9.194, 13.725], [-9.437, 6.129, 13.725], [-10.027, 3.746, 11.961], [-4.129, 9.875, 11.961], [-8.847, -0.34, 11.961], [-7.078, 6.81, 11.961], [-2.949, 5.789, 11.961], [-7.667, -4.427, 11.961], [-5.898, 2.724, 11.961], [-1.769, 1.703, 11.961], [-4.718, -1.362, 11.961], [-2.359, 8.172, 11.129], [-5.308, 5.108, 11.129], [-1.18, 4.086, 11.129], [-8.257, 2.043, 11.129], [-4.129, 1.022, 11.129], [0.0, 0.0, 11.129], [-7.078, -2.043, 11.129], [-6.488, 9.194, 11.129], [-9.437, 6.129, 11.129], [-10.616, 1.362, 10.245], [-4.718, 7.491, 10.245], [-9.437, -2.724, 10.245], [-7.667, 4.427, 10.245], [-3.539, 3.405, 10.245], [-8.257, -6.81, 10.245], [-6.488, 0.34, 10.245], [-2.359, -0.681, 10.245], [-5.308, -3.746, 10.245], [-5.898, -6.129, 8.498], [-8.847, -9.194, 8.498], [-8.257, 2.043, 8.498], [-2.949, -3.065, 8.498], [-2.359, 8.172, 8.498], [-7.078, -2.043, 8.498], [-5.308, 5.108, 8.498], [-1.18, 4.086, 8.498], [-4.129, 1.022, 8.498], [-10.616, 1.362, 7.659], [-4.718, 7.491, 7.659], [-9.437, -2.724, 7.659], [-7.667, 4.427, 7.659], [-3.539, 3.405, 7.659], [-8.257, -6.81, 7.659], [-6.488, 0.34, 7.659], [-2.359, -0.681, 7.659], [-5.308, -3.746, 7.659], [-10.027, 3.746, 6.964], [-4.129, 9.875, 6.964], [-8.847, -0.34, 6.964], [-7.078, 6.81, 6.964], [-2.949, 5.789, 6.964], [-7.667, -4.427, 6.964], [-5.898, 2.724, 6.964], [-1.769, 1.703, 6.964], [-4.718, -1.362, 6.964]]}}], "notes_on_the_results": {"notes": ["some of the sheet's atoms lie about a bond's length from the contact's, so mixed states may lie in its gap"]}, "run_times": ["starting structure from the learned potential PET-MAD, 2 runs (120 to 147 atoms): 47 to 52 s each on 16 vCPUs (Intel Xeon).", "r²SCAN+rVV10 relaxation in our DFT code, 2 runs (120 to 147 atoms): 400 to 526 s each on 60 vCPUs (AMD EPYC).", "r²SCAN+rVV10 single point in our DFT code, 2 runs (120 to 147 atoms): 168 to 312 s each on 60 vCPUs (AMD EPYC).", "r²SCAN+rVV10 single points on the whole and its two parts in our DFT code, 2 runs (120 to 147 atoms): 256 to 682 s each on 60 vCPUs (AMD EPYC, Intel Xeon).", "single point in r²SCAN+rVV10, in our DFT code (81 atoms): 63 s on 16 vCPUs (AMD EPYC).", "single point in r²SCAN+rVV10, in our DFT code (108 atoms): 70 s on 32 vCPUs (AMD EPYC)."]}